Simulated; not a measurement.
{"formula": "Gd3CdAlS7", "space_group": "P6_3", "property": "surface energy and band edges", "of": {"face": "(2 0 -2 1)", "terminations": ["CdS3, with 2 S at 0.22 Å beneath it as cut", "3 S, with GdS2 at 0.49 Å beneath it as cut"]}, "method": {"name": "r²SCAN on a slab", "program": "dft"}, "notes": ["The cut breaks 10.1 Gd–S (2.78 to 3.05 Å), 2.0 Cd–S (2.62 to 2.75 Å) and 0.7 Al–S (2.25 Å) bonds per nm², besides 1.3 Gd–Cd (3.46 Å) and 0.7 Cd–Cd (3.13 Å) contacts, for the two new faces together.", "The slab's two sides differ, so its energy and stress are their means, and any pair of numbers is in the order of the terminations.", "The slab is bare and stoichiometric. A learned potential (PET-OMat, with Tb for Gd) chose its cut.", "The remaining notes are on the crystal's structure and ground state.", "The gap in r²SCAN is typically 20 to 30% too narrow, by our tests.", "r²SCAN can choose the wrong magnetic order, or give one to a crystal that really has none."], "caution": "Some of these results are doubtful; see the notes after them.", "values": {"mean_surface_energy_J_per_m2": null, "ionisation_energy_eV": null, "electron_affinity_eV": null}, "structure": {"cell": {"a": 9.806, "c": 6.263}, "sites": [["Gd", "6c", 0.1525, 0.3818, 0], ["Cd", "2a", 0, 0, 0.316], ["Al", "2b", "1/3", "2/3", 0.4234], ["S", "2b", "1/3", "2/3", 0.7835], ["S", "6c", 0.0957, 0.5734, 0.2683], ["S", "6c", 0.1104, 0.2556, 0.5837]], "relaxed_in": "r²SCAN", "starting_structure": "a calculated one from the Materials Project", "slab": {"atoms": 120, "thickness_A": 17.6, "surface_cell": {"a": 9.81, "b": 15.91, "gamma": 72.0}}}, "ground_state": {"method": "r²SCAN", "program": "dft", "energy_above_hull_meV_per_atom": 46, "magnetic_order": "antiferromagnetic", "kind_of_order_is_decided_in_this_method": false}, "notes_on_the_results": {"notes": ["As cut, the slab has an electric field inside, from a polar cut or from charge that passes between its sides, and it wasn't relaxed. Another termination of this face needn't have one. Such a field tilts a slab's levels, and makes its energy depend on its thickness. So its figures are unreliable, and none is given as a value.", "The remaining notes are on the crystal's structure and ground state.", "The magnetic order is undecided, since the lowest states are too close to rank with confidence."], "on_the_method": {"known_error": "None applies, since it gives no value."}}, "run_times": {"this_property": ["The learned potential PET-OMat, first guess at the structure, which DFT may not use (24 atoms): 8 s on 4 vCPUs (AMD EPYC).", "The learned potential PET-OMat, screening and relaxations of candidate slabs, 6 runs: from 58 s (at most 96 atoms, 1 face) to 4.9 min (at most 96 atoms, 13 faces) on 16 vCPUs, summing to 18 min.", "r²SCAN single point, 19 runs (spin-polarised): from 15 s (24 atoms, 30 k-points) to 6.7 min (120 atoms, 8 k-points, cell with vacuum) on 16 vCPUs, summing to 59 min.", "r²SCAN single point, 2 runs (24 atoms, spin-polarised): 60 s (42 k-points) and 63 s (36 k-points) on 4 vCPUs.", "r²SCAN single point, 3 runs (spin-polarised, cell with vacuum): from 12 min to 18 min (both of those: 96 atoms, 30 k-points) on 32 vCPUs (Intel Xeon), summing to 48 min.", "r²SCAN single point (48 atoms, 12 k-points, spin-polarised, cell with vacuum): 5 s on one H100 GPU.", "r²SCAN relaxation in a fixed cell (48 atoms, 6 k-points, spin-polarised, cell with vacuum, 5 steps): 6 s on one H100 GPU.", "r²SCAN relaxation in a fixed cell, 7 runs (spin-polarised, cell with vacuum): from 68 s (72 atoms, 3 k-points, 5 steps) to 11 min (96 atoms, 4 k-points, 7 steps) on 16 vCPUs, summing to 37 min.", "r²SCAN single point with band energies, 5 runs (spin-polarised): from 48 s (24 atoms, 36 k-points, bands at 1 k-point) to 26 min (120 atoms, 8 k-points, bands at 17 k-points, cell with vacuum) on 16 vCPUs (Intel Xeon), summing to 65 min.", "HSE06 single point with band energies (24 atoms, 16 k-points, bands at 4 k-points, spin-polarised): 1.8 min on 32 vCPUs (AMD EPYC).", "HSE06 single point, 2 runs (spin-polarised, cell with vacuum): 4.9 min (48 atoms, 4 k-points) and 6.4 min (72 atoms, 2 k-points) on 16 vCPUs (Intel Xeon).", "Together these used 77 vCPU-hours and 11 s of an H100.", "These runs were for 7 cuts of its faces together."]}}